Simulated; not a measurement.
{"formula": "Li2WO4", "space_group": "R-3", "property": "band gap under pressure", "method": {"name": "r²SCAN, from cells of slightly less and more volume with the shape and atoms relaxed, at 0 K", "program": "dft", "known_error": "In our tests of r²SCAN on nine mostly stiff crystals without moments, the gap's dE/d ln V was on average 1.0 eV from the measured one and its dE/dP 7 meV per GPa, though a soft crystal's error per GPa can be many times that."}, "notes": ["The slopes leave out spin–orbit coupling, which can change them.", "The remaining notes are on the crystal's structure and ground state.", "In a wide-gap oxide of Ti, V, Nb, Ta, Mo or W, the gap in r²SCAN is typically 0 to 15% below the measured edge of absorption, by our tests."], "caution": "Some of these results are doubtful; see the notes after them.", "values": {"gap_slope_with_pressure_meV_per_GPa": -10.6, "gap_slope_with_log_volume_eV": 0.49, "least_direct_gap_slope_with_log_volume_eV": 0.48, "hydrostatic_bulk_modulus_GPa": 46.5}, "structure": {"cell": {"a": 14.336, "c": 9.553}, "sites": [["Li", "18f", 0.0191, 0.2112, 0.4135], ["Li", "18f", 0.0241, 0.2148, 0.085], ["W", "18f", 0.0202, 0.2157, 0.7493], ["O", "18f", 0.0008, 0.3287, 0.7477], ["O", "18f", 0.0913, 0.2166, 0.9034], ["O", "18f", 0.0884, 0.2143, 0.5942], ["O", "18f", 0.098, 0.2073, 0.2495]], "relaxed_in": "r²SCAN", "starting_structure": "a measured one from the Crystallography Open Database"}, "ground_state": {"method": "r²SCAN", "program": "dft", "energy_above_hull_meV_per_atom": 0, "band_gap_eV": 5.64, "band_gap_with_spin_orbit_eV": 5.6, "magnetic_order": "none"}, "notes_on_the_results": {"notes": ["With 2% less and more volume (steps of 0.02 in ln V), and the shape and atoms relaxed, the pressure changes by +0.97 and −0.89 GPa, which is a bulk modulus of 46.5 GPa. Each 1% of volume changes a by 0.35% and c by 0.30%.", "The r²SCAN gap changes by −11 meV when squeezed and by +9 meV when stretched, so dE/d ln V is 0.49 eV and dE/dP is −10.6 meV per GPa.", "The least direct gap changes by −11 meV when squeezed and by +8 meV when stretched, so its dE/d ln V is 0.48 eV and its dE/dP is −10.4 meV per GPa.", "A slope of under 1 eV in the volume is within the method's error, so even its sign is unsure."]}, "run_times": {"this_property": ["r²SCAN relaxation in a fixed cell, 5 runs (42 atoms, 80 k-points): from 18 s (2 steps) to 27 s (5 steps) on 16 vCPUs (AMD EPYC), summing to 1.9 min.", "r²SCAN single point with band energies, 3 runs (42 atoms, 3×3×3 k-mesh, bands at 13 k-points): 9 to 12 s each on 16 vCPUs (AMD EPYC), summing to 32 s.", "Together these used 38 vCPU-minutes."]}}